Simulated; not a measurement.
{"formula": "Ba2Sr2As2O", "space_group": "I4/mmm", "property": "large polarons", "method": {"name": "r²SCAN+rVV10, by Fröhlich's model and Feynman's solution of it, from the band masses, the Born charges and the vibrations at Γ, with the response to a field in r²SCAN", "program": "dft", "known_error": "In our tests on six simple semiconductors and halides, the electrons' coupling lay within 20% of the value that follows from measurements in five (listed by Devreese, arXiv:cond-mat/0004497) and was half of it in CuCl (whose measured phonon we took from memory), and holes, edges of d or f bands and compounds of Pb, Bi or Po weren't tested."}, "notes": ["Spin–orbit coupling is left out. Where an edge is made of the levels of As, other than s levels, it can change that carrier's mass severalfold, and the other values change with the mass.", "Masses are in electron masses, at the polar phonons' energy from each band edge, and α is the Fröhlich coupling. The model leaves out short-range forces, which can trap a carrier whatever its α.", "Here k is in the reciprocal vectors of the cell that is given."], "caution": "Some of these results are doubtful; see the notes after them.", "structure": {"cell": {"a": 4.904, "c": 17.041}, "sites": [["Ba", "4e", 0, 0, 0.1717], ["Sr", "4c", 0, 0.5, 0], ["As", "4e", 0, 0, 0.3691], ["O", "2a", 0, 0, 0]], "relaxed_in": "r²SCAN+rVV10", "starting_structure": "a calculated one, made by putting other elements into a structure from the Materials Project or the Crystallography Open Database and relaxing it with the learned potential PET-OMat"}, "values": {"electron_frohlich_coupling": 1.31, "electron_polaron_binding_meV": 32, "electron_polaron_mass_m_e": 0.32, "hole_frohlich_coupling": 1.6, "hole_polaron_binding_meV": 39, "hole_polaron_mass_m_e": 0.52, "mean_longitudinal_polar_phonon_meV": 24}, "ground_state": {"method": "r²SCAN+rVV10", "program": "dft", "energy_above_hull_meV_per_atom": 0, "magnetic_order": "none"}, "notes_on_the_results": {"notes": ["ε∞ is 7.21 and ε₀ is 26.2, and 1/ε∞ − 1/ε₀, as a mean over directions, is 0.101. The longitudinal polar modes that screen most lie between 16 and 45 meV.", "Electrons, at the zone-boundary point k = (0, 0, 1): the conductivity mass is 0.25, and α uses ⟨√m⟩² = 0.28. Summed over the polar modes, α is 1.31, and with a mean phonon of 24 meV the length √(ħ/2mω) is 23.8 Å. The polaron is bound by 32.1 meV, and its mass is 0.32. With the band's anisotropy, the coupling is taken to add to the polaron's mass as α = 1.49 would in a round band. By direction and band, the masses run from about 0.18 to 0.90 or more, so one mass stands for them only roughly.", "Holes, at the zone-boundary point k = (0, 0, 1): the conductivity mass is 0.36, and α uses ⟨√m⟩² = 0.42, over 2 bands. Summed over the polar modes, α is 1.60, and with a mean phonon of 24 meV the length √(ħ/2mω) is 19.5 Å. The polaron is bound by 39.4 meV, and its mass is 0.52. With the band's anisotropy, the coupling is taken to add to the polaron's mass as α = 1.93 would in a round band. The bands' mixing, which is left out, would make the polaron heavier. By direction and band, the masses run from about 0.14 to 1.9 or more, so one mass stands for them only roughly.", "With so narrow a calculated gap, ε∞ and a light band's mass can be far off, and the polarons' values with them.", "The remaining notes are on the crystal's structure and ground state.", "At its size, the gap in r²SCAN+rVV10 is typically 20 to 40% too narrow, by our tests, and can be under half the real one."]}, "run_times": {"this_property": ["r²SCAN+rVV10 finite-difference Γ-point phonons with their ground state (7 atoms, 147 k-points): 47 s on 16 vCPUs (AMD EPYC).", "r²SCAN DFPT permittivity and Born charges with their ground state (7 atoms, 147 k-points, 588-point k-mesh for the density and further k-points of its own for the field's response): 43 s on 16 vCPUs (AMD EPYC).", "r²SCAN+rVV10 single point with band energies (7 atoms, 147 k-points, bands at 49 k-points): 13 s on 4 vCPUs (AMD EPYC).", "Together these used 25 vCPU-minutes."]}}